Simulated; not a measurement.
{"formula": "Sr5Pt2Au2", "space_group": "Cmce", "property": "Mössbauer parameters", "of": {"nucleus": "197Au"}, "method": {"name": "r²SCAN", "program": "dft", "known_error": "Those of linear gold(I) were 11 to 38% too small, and those of square-planar gold(III) up to 1.9 mm/s off, most of all where the measured one is near zero."}, "notes": ["Spin–orbit coupling is left out, which can move the gradients at and beside Pt and Au. In our tests it moved some heavy elements' by next to nothing, and Bi's in Bi₂Se₃ by over half.", "The line was fitted to shifts from −1.47 to +2.45 mm/s, so one outside that range may be further off."], "structure": {"cell": {"a": 15.975, "b": 8.156, "c": 8.174}, "sites": [["Sr", "4a", 0, 0, 0], ["Sr", "16g", 0.1321, 0.17, 0.3334], ["Pt", "8f", 0, 0.1216, 0.6219], ["Au", "8d", 0.2027, 0, 0]], "relaxed_in": "r²SCAN", "starting_structure": "a calculated one from the Alexandria database"}, "values": {"sites": {"Au": {"isomer_shift_mm_per_s": null, "quadrupole_splitting_mm_per_s": -0.22, "Vzz_1e21_V_per_m2": -2.08, "asymmetry": 0.07, "Vzz_axis": "at 23° to its shortest bond (to Sr)"}}}, "ground_state": {"method": "r²SCAN", "program": "dft", "energy_above_hull_meV_per_atom": 12, "magnetic_order": "none"}, "notes_on_the_results": {"notes": ["The parameters are for atoms at rest. Velocities are for the γ ray of 77.3 keV. The splitting has the sign of eQVzz, for the ground level's tabulated quadrupole moment Q of +547 mb (Stone, IAEA, INDC(NDS)-0833, 2021).", "At Au the isomer shift comes out as +7.95 mm/s.", "At Au, a coarser mesh of k-points changes the quadrupole splitting by 0.01 mm/s.", "By Löwdin's projections in the DFT code, Au's d orbitals hold 9.72 electrons, and dxy + dx²−y² − (dxz + dyz)/2 − dz² is −0.01, with z along the axis of Vzz. These counts move charge from anions to cations, so they compare only between sites with like neighbours, and to about 0.03 electron. A positive imbalance makes Vzz more positive, but uneven p orbitals, which aren't counted, often outweigh it.", "The isomer shift is against a source in Pt, from the density at the nucleus by a straight line that is fitted to the measured shifts of 12 sites. It misses those by nearly a fifth of their range, so the shift isn't given as a value."]}, "run_times": {"this_property": ["r²SCAN single point with electric field gradients (18 atoms, 360 k-points): 1.8 min on 4 vCPUs (Intel Xeon).", "r²SCAN single point with electric field gradients on a coarser k-mesh as a check (18 atoms, 200 k-points): 2.8 min on 4 vCPUs (Intel Xeon).", "r²SCAN single point (18 atoms, 200 k-points): 30 s on 16 vCPUs (Intel Xeon).", "Together these used 26 vCPU-minutes."]}}